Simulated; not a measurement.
{"formula": "HfZrFeIr", "space_group": "F-43m", "property": "magnetic ground state among collinear orders", "method": {"name": "r²SCAN", "program": "dft", "known_error": "On metals of V to Ni other than oxides and halides in our tests, it told rightly whether a magnet has a net moment or is an antiferromagnet in 82 of 96, made strong magnets' net moments 14% too large on average, and gave moments to 13 of 22 that have no magnetic order. Its competing phases and elements may have used any of our builds. Put on one zero, their energies agreed within 0.13 meV per atom in nine of ten, but about one magnetic run in fifty ended in another state."}, "notes": ["The moments are spins alone, and a site's is that within a sphere whose radius is about 0.4 of its atom's shortest bond.", "The values with spin–orbit coupling rest on a further run, with no atom moved and the spins started along c. All the others leave it out.", "The polarisation is averaged over about 0.1 eV.", "Moments that are too large can reverse the polarisation's sign, as they do in iron.", "r²SCAN puts the magnetic metals Cr, Fe and Co too low in energy beside many of their compounds, so one that has been made can seem unstable, most of all where that element is among its competing phases.", "In our tests r²SCAN made most magnetic metals' net moments too large, a few by over half. A weak moment can be several times too large, and even a large one may not be real."], "caution": "Some of these results are doubtful; see the notes after them.", "structure": {"cell": {"a": 6.476}, "sites": [["Hf", "4a", 0, 0, 0], ["Zr", "4b", 0.5, 0.5, 0.5], ["Fe", "4c", 0.25, 0.25, 0.25], ["Ir", "4d", 0.75, 0.75, 0.75]], "relaxed_in": "r²SCAN", "starting_structure": "a calculated one from the Alexandria database"}, "values": {"magnetic_order": "ferromagnetic", "kind_of_order_is_decided_in_this_method": true, "net_moment_μB_per_formula_unit": 1.06, "magnetisation_T": 0.18, "site_moments_μB": {"Hf": -0.23, "Zr": -0.25, "Fe": 1.87, "Ir": 0.18}, "spin_polarisation_at_fermi_level_percent": 75, "with_spin_orbit": {"sizes_of_spin_moments_μB": {"Hf": 0.23, "Zr": 0.25, "Fe": 1.88, "Ir": 0.17}, "net_spin_moment_μB_per_formula_unit": 1.06}, "without_it_on_the_same_k_points": {"sizes_of_spin_moments_μB": {"Hf": 0.23, "Zr": 0.25, "Fe": 1.87, "Ir": 0.18}, "net_spin_moment_μB_per_formula_unit": 1.06}, "list_of_orders": [{"order": "parallel spins", "energy_meV_per_magnetic_atom": 0}, {"order": "spins opposed in 2/3 of the Fe–Fe pairs at 4.58 Å and none at 6.47 Å", "energy_meV_per_magnetic_atom": 10.9}, {"order": "spins opposed in 1/3 of the Fe–Fe pairs at 4.58 Å and 1/3 at 6.47 Å", "energy_meV_per_magnetic_atom": 69}, {"order": "spins opposed in 2/3 of the Fe–Fe pairs at 4.58 Å and 1/3 at 6.47 Å", "energy_meV_per_magnetic_atom": 86}]}, "ground_state": {"method": "r²SCAN", "program": "dft", "energy_above_hull_meV_per_atom": 55}, "notes_on_the_results": {"notes": ["By their coarse meshes of k-points, the list's energies can be several meV off.", "The opposed moments on Zr are too small to count in the order's name, and over 0.5 μB they would make it ferrimagnetic.", "This is the lowest state found from nine collinear starts. The list's distances and energies, per Fe, are from rougher runs with fewer k-points, on the structure relaxed from parallel spins. With the two compared states relaxed and with the full k-points, the best other state lies 13.0 meV per Fe higher. The list leaves out further states, from +173 up."]}}